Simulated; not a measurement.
{"formula": "NiCu3", "space_group": "I4/mmm", "property": "orbital make-up of the electronic states", "method": {"name": "r²SCAN, with Löwdin's projections of the states", "program": "our DFT code", "known_error": "In our tests on 61 crystals, our DFT code and VASP agreed within 0.05 eV on a centre and 1 point on a share nine times in ten, but another choice of orbitals often changes a share by 10 to 60% of itself, and typically moves a centre by 0.1 eV, or by 0.3 for an early metal's d and 0.7 for a metal's p."}, "notes": ["Our DFT code projects the states on free atoms' orbitals, made orthogonal by Löwdin's method, and our own script averages over energy, so counts and shares are approximate.", "A shell's centre is the mean energy of the middle 80% of its filled states, over all its element's atoms, and its marks are the means around their 10% and 90% points. Its count includes its share of the bonds, so a formally empty shell has one too.", "Energies are from the Fermi level, and states are counted down to −12 eV. A shell may have gaps between its marks, so its centre is a mean and needn't be a level. Weight in a distant band can pull a mark far out, and the centre too.", "Densities of states are of both spins, and are converged to about 5%, except beside narrow peaks and in dips. Those at the Fermi level are averaged over about 0.1 eV, so beside a steep edge they take in its tail.", "The rest of the states lies in shells that aren't named, such as most elements' outer s, or in no orbital, as between the atoms. Most metals' empty p shells aren't projected on, so their neighbours' counts and shares take in part of that weight."], "values": {"filled_shells": {"Ni 3d": {"electrons_per_atom": 9.0, "centre_eV": -1.32, "lower_mark_eV": -3.6, "upper_mark_eV": -0.5}, "Cu 3d": {"electrons_per_atom": 9.8, "centre_eV": -2.94, "lower_mark_eV": -4.5, "upper_mark_eV": -1.4}}, "states_at_the_fermi_level_per_eV_per_atom": 0.41, "mean_states_per_eV_per_atom_in_ranges_from_the_fermi_level": {"−1.5 to 0 eV": 1.53, "−0.3 to 0 eV": 0.56, "0 to 0.3 eV": 0.36, "0 to 1.5 eV": 0.31}, "shares_at_the_fermi_level_percent": {"Ni 3d": 42, "Cu 3d": 23, "the rest": 35}, "states_at_the_fermi_level_per_eV_per_atom_of_its_element": {"Ni 3d": 0.68, "Cu 3d": 0.13}}, "structure": {"cell": {"a": 3.573, "c": 6.974}, "sites": [["Ni", "2a", 0, 0, 0], ["Cu", "2b", 0, 0, 0.5], ["Cu", "4d", 0, 0.5, 0.25]], "relaxed_in": "r²SCAN", "starting_structure": "a calculated one from the Alexandria database"}, "ground_state": {"method": "r²SCAN", "program": "our DFT code", "energy_above_hull_meV_per_atom": 30, "magnetic_order": "none"}, "notes_on_the_results": {"notes": ["Within 1.5 eV of the Fermi level the density of states, per eV and atom and averaged over about 0.1 eV, is highest (3.09) at −0.70 eV. It stays above half of that from −1.08 to −0.48 eV. Within 1.5 eV of the Fermi level it is lowest (0.28) at the upper end of that range."]}, "run_times": {"this_property": ["Our DFT code, r²SCAN single point with density of states (4 atoms, 11×11×11 k-mesh, 21×21×21 k-mesh for the density of states): 27 s on 4 vCPUs (AMD EPYC)."]}}